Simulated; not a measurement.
{"formula": "La2PdAgSb4", "space_group": "P-4m2", "property": "Mössbauer parameters", "of": {"nucleus": "121Sb"}, "method": {"name": "r²SCAN+rVV10", "program": "dft", "known_error": "In our tests its isomer shifts missed 16 measured ones by 0.5 mm/s on average, and its quadrupole couplings missed 83 measured ones of various elements, three of them Sb's, by 10% in the median."}, "notes": ["The parameters are for atoms at rest. Velocities are for the γ ray of 37.13 keV. The coupling is eQVzz, for the ground level's tabulated quadrupole moment Q of −543 mb (Stone, IAEA, INDC(NDS)-0833, 2021). A site's number counts its element's sites in the structure's order.", "The isomer shift is against InSb, from the density at the nucleus by a straight line that is fitted to the measured shifts of 16 sites. In our tests that line put InSb itself at +0.47 mm/s, and not at zero. How well it ranks similar crystals hasn't been tested.", "Spin–orbit coupling is left out, which can move the gradients at and beside Sb. In our tests it moved some heavy elements' by next to nothing, and Bi's in Bi₂Se₃ by over half."], "structure": {"cell": {"a": 4.452, "c": 10.421}, "sites": [["La", "2g", 0, 0.5, 0.2537], ["Pd", "1a", 0, 0, 0], ["Ag", "1b", 0.5, 0.5, 0], ["Sb", "1c", 0.5, 0.5, 0.5], ["Sb", "1d", 0, 0, 0.5], ["Sb", "2g", 0, 0.5, 0.8426]], "relaxed_in": "r²SCAN+rVV10", "starting_structure": "a calculated one from the Open Quantum Materials Database"}, "values": {"sites": {"Sb1": {"isomer_shift_mm_per_s": -1.12, "quadrupole_coupling_mm_per_s": 17.84, "Vzz_1e21_V_per_m2": -40.7, "asymmetry": 0, "Vzz_axis": "along c"}, "Sb2": {"isomer_shift_mm_per_s": -1.26, "quadrupole_coupling_mm_per_s": 17.72, "Vzz_1e21_V_per_m2": -40.4, "asymmetry": 0, "Vzz_axis": "along c"}, "Sb3": {"isomer_shift_mm_per_s": 0.94, "quadrupole_coupling_mm_per_s": -5.07, "Vzz_1e21_V_per_m2": 11.6, "asymmetry": 0.09, "Vzz_axis": "along c"}}, "mean_isomer_shift_mm_per_s": -0.12}, "ground_state": {"method": "r²SCAN+rVV10", "program": "dft", "energy_above_hull_meV_per_atom": 28, "magnetic_order": "none"}, "notes_on_the_results": {"notes": ["By Löwdin's projections, Sb1's valence shell holds 1.67 s and 3.37 p electrons, of which the p orbital along the axis of Vzz holds 1.38 electrons, and the two across it 1.00 each on average; Sb2's valence shell holds 1.68 s and 3.36 p electrons, of which the p orbital along the axis of Vzz holds 1.37 electrons, and the two across it 0.99 each on average; Sb3's valence shell holds 1.57 s and 3.73 p electrons, of which the p orbital along the axis of Vzz holds 1.20 electrons, and the two across it 1.26 each on average. These counts move charge from anions to cations, so they compare only between sites with like neighbours, and to about 0.03 electron. In our tests such counts followed large changes of a gradient, but not always those of about 10%. In a few test crystals an s electron was worth about −19 mm/s of shift, and a p electron +1."]}, "run_times": {"this_property": ["r²SCAN+rVV10 single point with electric field gradients, 2 runs (8 atoms): 20 s (968 k-points) and 28 s (1,960 k-points) on 16 vCPUs (AMD EPYC).", "r²SCAN+rVV10 single point (8 atoms, 432 k-points): 43 s on 4 vCPUs (AMD EPYC).", "Together these used 16 vCPU-minutes."]}}